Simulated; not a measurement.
{"material": "amorphous SiO₂/largely crystalline HfO₂ with an oxide layer of 50% Sm and 50% Sr", "family": "dipole layers between amorphous silica and largely crystalline hafnia", "design": {"dopant": "Sm", "codopant": "Sr", "share": 50}, "added_cations_1e14_per_cm2": {"Sm": 3.63, "Sr": 3.63}, "method": "Learned potentials made this structure. NEP89 quenched the two films, and PET-MAD relaxed them, and then, with every mass set to 25 u, melted the middle of the stack at 5000 K, held it at 3200 K for 4.5 ps, cooled it to 1400 K in 9 ps and then to 100 K, and relaxed it. r²SCAN in our DFT code at 500 eV (PAW, Γ point, dipole correction) then relaxed it for up to 12 steps, towards 0.12 eV/Å. Atoms tagged 0 stayed where the potentials put them, and those tagged 2 moved as one body. The undoped stacks' and crystalline oxides' values were calculated beforehand in our DFT code, with the same PAW files. A threshold shift is the vacuum step of a blank, which is the same stack with a layer of HfO₂, less this stack's. The learned potential is poor for open 4f shells, so it melted Y in place of Sm, and only the DFT relaxation tells the two apart. There Sm is trivalent, with its 4f electrons held in the core, so their levels are left out of the gap.", "check_against_measurements": "This method missed its check: for six elements, differences between mean shifts were 0.32 V off, where 0.25 was allowed and predicting no change gives 0.44. That supports a large change's direction, and not its size. The other quantities are unchecked. No measured shift was compared for Sm. Measured with Sr alone, in other stacks: the most negative of five caps of unknown dose (Kirsch et al., Applied Physics Letters, 2008), whose shifts were 0.25 to 0.6 V in size (Sivasubramani et al., VLSI Symposium 2007).", "limits": "There is no silicon channel, gate metal or fixed charge, and the layer was put at the interface by hand. The potentials have no explicit long-range electrostatics. PET-MAD's energies favour large dipoles more than r²SCAN's do, so it probably exaggerates differences between layers. The slab's free faces can set its gap. The melt's height is fixed by an assumed volume for each oxide, which the added thickness mostly repeats.", "note": "This is one small glass. Its step scatters from glass to glass by 0.6 to 1.2 V, depending on the layer, so only the mean of many is a prediction. A state's shares are as our DFT code divides it among the atoms, and another division would give other shares.", "caution": "Some of these results are doubtful; see the notes after them.", "zero_of_the_shifts": "The blank only adds HfO₂ to HfO₂, which should shift nothing, yet its vacuum step lies 0.26 ± 0.05 V from that of the stack with no layer, for an unknown cause. So the zero of these shifts is unsure by about that much, and those from the blank were mostly more negative than the measured ones.", "threshold_shift_of_all_cells_V": {"mean": -0.923, "standard_error": 0.067, "cells": 128, "mean_from_the_stack_with_no_layer": -0.659}, "r2SCAN": {"vacuum_step_hafnia_less_silica_eV": -0.98, "slab_gap_eV": 4.036, "highest_filled_state_shares": {"Si": 0.0, "O": 0.95, "Hf": 0.01, "Sm": 0.03, "Sr": 0.01}, "lowest_empty_state_shares": {"Si": 0.02, "O": 0.46, "Hf": 0.47, "Sm": 0.01, "Sr": 0.03}, "threshold_shift_V": -0.413, "largest_force_left_eV_per_angstrom": 0.155, "dopants": {"Sm": {"effective_coordination_number": 5.66, "oxygen_bond_angstrom": 2.359, "share_of_its_oxygens_on_Si": 0.29, "share_of_its_oxygens_on_Hf": 0.76}, "Sr": {"effective_coordination_number": 5.02, "oxygen_bond_angstrom": 2.484, "share_of_its_oxygens_on_Si": 0.33, "share_of_its_oxygens_on_Hf": 0.67}}, "Si_O_Si_bridges": 44, "oxygens_on_one_Si": 8, "O_O_bonds": 0}, "structure_from_the_learned_potentials": {"cell_angstrom": [10.5, 10.5, 29.0], "elements": "Si O O O O O O O O O Si Si O Si O O O O O Si O O Si Si Si O O Si O O O O O Si Si Si Si O O O Si O Si O O Si O Si O O O O O O O Si Si O O Si O Si Si O O Si O O O O O Si Hf Hf O Hf Hf O O O Hf O Hf O O O O O O O O O O O Hf Hf O O O O O O O O O O O Hf O O O Hf O Hf Hf O Hf O O Hf O Hf Hf O O Hf O O Hf O O Hf Hf O Hf O O O Hf O Hf O O Hf O O O O O Sm O Sm Sm Sr O Sr Sm Sr O O O Sr", "tags": "010010000000111110100001100110100011110101010110101010110010011000011110111212122212222222211122112221121221121212111212122211122111212111121221111111111111111111", "positions_angstrom": [[1.001, 0.464, 6.14], [10.422, 1.526, 9.874], [0.733, 9.462, 5.513], [10.414, 1.648, 5.799], [2.784, 9.278, 11.663], [9.079, 9.995, 8.477], [3.467, 5.588, 7.352], [7.79, 6.24, 5.152], [2.524, 7.428, 5.527], [0.857, 7.606, 7.465], [3.625, 1.691, 6.604], [9.263, 5.832, 5.735], [6.889, 0.895, 12.11], [3.888, 8.48, 10.827], [5.504, 3.104, 11.924], [7.888, 4.349, 12.73], [7.334, 6.582, 11.629], [1.061, 4.887, 7.702], [0.667, 10.473, 12.594], [0.24, 6.236, 8.095], [2.949, 3.075, 7.09], [9.174, 3.035, 7.832], [0.988, 7.881, 5.862], [8.228, 5.197, 11.398], [3.11, 5.522, 10.754], [4.939, 6.402, 5.204], [7.831, 2.153, 5.774], [6.994, 0.835, 13.753], [0.159, 6.528, 9.659], [4.55, 7.909, 7.284], [4.94, 1.355, 10.264], [6.599, 3.22, 7.832], [0.977, 0.293, 7.746], [2.572, 4.368, 7.965], [6.237, 1.953, 11.078], [0.003, 0.18, 9.063], [0.447, 6.425, 11.231], [7.421, 8.948, 10.325], [10.41, 6.859, 5.142], [5.231, 8.155, 11.757], [3.802, 6.824, 6.319], [7.43, 2.403, 10.065], [9.294, 2.764, 6.208], [8.159, 4.714, 9.828], [5.089, 1.95, 5.936], [6.51, 7.718, 10.825], [2.98, 4.386, 9.559], [7.906, 3.385, 8.809], [1.665, 5.389, 11.493], [3.947, 0.714, 7.837], [2.932, 3.19, 13.107], [9.305, 6.053, 7.359], [0.688, 9.531, 10.042], [6.349, 5.993, 7.314], [3.233, 7.075, 10.29], [4.368, 3.834, 12.819], [7.565, 9.588, 8.808], [6.233, 4.165, 5.377], [0.643, 7.823, 12.001], [6.339, 5.727, 5.707], [6.504, 0.295, 8.582], [4.931, 0.32, 9.034], [1.136, 9.338, 11.577], [2.498, 0.951, 5.692], [7.126, 8.416, 7.789], [6.422, 2.822, 6.245], [9.533, 4.225, 5.482], [9.721, 5.62, 11.847], [5.818, 6.976, 9.573], [4.22, 5.215, 11.87], [4.435, 9.376, 9.598], [5.906, 7.376, 8.019], [2.046, 2.845, 19.729], [8.598, 3.001, 19.715], [0.022, 9.376, 20.108], [8.8, 7.001, 23.429], [5.336, 8.263, 19.612], [1.797, 8.256, 21.845], [3.521, 4.453, 20.135], [1.8, 0.281, 22.04], [3.549, 9.668, 22.328], [5.299, 8.256, 21.847], [5.259, 3.386, 19.67], [0.052, 5.852, 23.853], [3.549, 3.045, 23.8], [8.8, 5.529, 22.043], [0.05, 8.291, 23.801], [5.298, 3.005, 21.843], [7.045, 3.044, 23.799], [7.049, 8.294, 23.804], [3.551, 0.605, 23.853], [3.855, 1.981, 19.419], [3.451, 9.103, 20.156], [5.281, 4.351, 17.845], [3.55, 4.416, 22.328], [0.05, 9.666, 22.331], [1.692, 4.045, 18.125], [9.853, 9.046, 15.488], [0.05, 3.043, 23.798], [7.048, 0.604, 23.858], [1.8, 3.006, 21.843], [7.06, 7.058, 19.314], [10.474, 6.77, 20.172], [3.55, 5.854, 23.856], [4.385, 6.972, 18.48], [8.799, 8.256, 21.847], [5.301, 0.28, 22.039], [0.035, 0.111, 17.996], [6.709, 2.088, 19.07], [5.298, 5.53, 22.04], [1.334, 1.21, 19.011], [7.049, 9.666, 22.333], [0.17, 2.667, 13.895], [1.801, 7.001, 23.427], [7.213, 0.229, 18.57], [5.459, 9.727, 18.289], [8.994, 3.814, 14.406], [8.798, 0.28, 22.044], [1.483, 9.171, 17.877], [5.3, 1.751, 23.427], [7.056, 4.279, 20.26], [8.799, 1.752, 23.428], [5.299, 7.001, 23.429], [7.048, 5.855, 23.853], [0.437, 1.06, 16.329], [7.962, 9.077, 15.974], [9.083, 1.206, 19.024], [0.05, 0.604, 23.854], [1.801, 1.753, 23.427], [9.374, 6.748, 17.862], [1.745, 6.582, 18.365], [1.654, 8.194, 19.661], [7.048, 4.417, 22.328], [7.303, 0.383, 16.61], [0.05, 4.417, 22.328], [7.182, 9.462, 20.237], [3.502, 2.479, 16.271], [0.044, 3.901, 20.215], [8.836, 7.973, 19.656], [1.802, 5.531, 22.037], [0.097, 5.356, 18.73], [3.546, 8.295, 23.799], [8.799, 3.006, 21.845], [3.379, 5.38, 17.834], [5.622, 1.248, 14.434], [7.044, 7.326, 15.981], [8.729, 9.295, 18.04], [10.404, 4.912, 15.296], [2.819, 5.523, 15.984], [1.901, 3.531, 15.252], [8.936, 4.197, 18.2], [5.546, 2.894, 15.796], [7.373, 5.699, 17.501], [1.135, 2.388, 11.674], [8.211, 1.858, 14.251], [3.362, 0.39, 17.645], [10.058, 0.535, 14.412], [6.316, 6.206, 13.993], [4.998, 4.304, 14.219], [7.648, 9.869, 14.102], [7.452, 4.36, 15.622], [0.775, 7.15, 15.99]]}, "structure_after_r2SCAN": {"cell_angstrom": [10.5, 10.5, 29.0], "elements": "Si O O O O O O O O O Si Si O Si O O O O O Si O O Si Si Si O O Si O O O O O Si Si Si Si O O O Si O Si O O Si O Si O O O O O O O Si Si O O Si O Si Si O O Si O O O O O Si Hf Hf O Hf Hf O O O Hf O Hf O O O O O O O O O O O Hf Hf O O O O O O O O O O O Hf O O O Hf O Hf Hf O Hf O O Hf O Hf Hf O O Hf O O Hf O O Hf Hf O Hf O O O Hf O Hf O O Hf O O O O O Sm O Sm Sm Sr O Sr Sm Sr O O O Sr", "tags": "010010000000111110100001100110100011110101010110101010110010011000011110111212122212222222211122112221121221121212111212122211122111212111121221111111111111111111", "positions_angstrom": [[1.001, 0.464, 6.14], [10.331, 1.482, 9.829], [0.733, 9.462, 5.513], [10.414, 1.648, 5.799], [2.773, 9.189, 11.656], [9.079, 9.995, 8.477], [3.467, 5.588, 7.352], [7.79, 6.24, 5.152], [2.524, 7.428, 5.527], [0.857, 7.606, 7.465], [3.625, 1.691, 6.604], [9.263, 5.832, 5.735], [6.909, 0.783, 11.899], [3.899, 8.429, 10.82], [5.499, 3.019, 11.933], [7.836, 4.281, 12.695], [7.314, 6.543, 11.638], [1.061, 4.887, 7.702], [0.631, 10.468, 12.476], [0.24, 6.236, 8.095], [2.949, 3.075, 7.09], [9.174, 3.035, 7.832], [0.988, 7.881, 5.862], [8.208, 5.173, 11.405], [3.088, 5.451, 10.786], [4.939, 6.402, 5.204], [7.831, 2.153, 5.774], [6.737, 0.595, 13.516], [0.129, 6.516, 9.655], [4.55, 7.909, 7.284], [4.897, 1.382, 10.196], [6.599, 3.22, 7.832], [0.977, 0.293, 7.746], [2.572, 4.368, 7.965], [6.208, 1.925, 11.002], [-0.001, 0.141, 9.045], [0.408, 6.419, 11.225], [7.442, 8.92, 10.318], [10.41, 6.859, 5.142], [5.234, 8.119, 11.752], [3.802, 6.824, 6.319], [7.42, 2.417, 10.043], [9.294, 2.764, 6.208], [8.184, 4.707, 9.825], [5.089, 1.95, 5.936], [6.525, 7.701, 10.833], [2.952, 4.363, 9.556], [7.906, 3.385, 8.809], [1.626, 5.392, 11.499], [3.947, 0.714, 7.837], [2.743, 2.818, 12.765], [9.305, 6.053, 7.359], [0.729, 9.488, 9.969], [6.349, 5.993, 7.314], [3.284, 6.993, 10.311], [4.166, 3.503, 12.754], [7.565, 9.588, 8.808], [6.233, 4.165, 5.377], [0.576, 7.829, 11.974], [6.339, 5.727, 5.707], [6.504, 0.295, 8.582], [4.922, 0.297, 9.024], [1.145, 9.322, 11.514], [2.498, 0.951, 5.692], [7.126, 8.416, 7.789], [6.422, 2.822, 6.245], [9.533, 4.225, 5.482], [9.704, 5.586, 11.858], [5.839, 6.965, 9.569], [4.12, 5.03, 11.938], [4.436, 9.352, 9.598], [5.906, 7.376, 8.019], [1.483, 2.446, 19.416], [8.077, 2.644, 19.386], [-0.526, 8.983, 19.799], [8.257, 6.609, 23.111], [4.857, 7.896, 19.339], [1.254, 7.863, 21.526], [2.992, 4.068, 19.799], [1.257, -0.112, 21.721], [3.006, 9.275, 22.01], [4.756, 7.863, 21.528], [4.708, 2.922, 19.381], [-0.49, 5.459, 23.534], [3.006, 2.652, 23.481], [8.257, 5.136, 21.724], [-0.494, 7.899, 23.483], [4.755, 2.612, 21.525], [6.502, 2.651, 23.48], [6.506, 7.901, 23.486], [3.008, 0.212, 23.535], [3.288, 1.532, 19.268], [2.924, 8.628, 19.803], [4.725, 3.91, 17.591], [3.007, 4.024, 22.01], [-0.494, 9.274, 22.012], [1.25, 3.587, 17.747], [9.518, 8.898, 15.475], [-0.493, 2.65, 23.479], [6.506, 0.212, 23.539], [1.257, 2.614, 21.525], [6.576, 6.696, 19.252], [9.967, 6.33, 19.775], [3.007, 5.461, 23.537], [4.173, 6.548, 18.047], [8.256, 7.863, 21.528], [4.758, -0.113, 21.72], [-0.477, -0.266, 17.65], [6.154, 1.742, 18.569], [4.755, 5.138, 21.721], [0.79, 0.778, 18.766], [6.506, 9.274, 22.014], [-0.204, 2.557, 13.803], [1.258, 6.608, 23.108], [6.692, -0.143, 18.274], [4.967, 9.319, 17.984], [8.649, 3.608, 14.48], [8.256, -0.113, 21.725], [0.948, 8.758, 17.592], [4.757, 1.359, 23.108], [6.494, 3.838, 19.952], [8.256, 1.359, 23.11], [4.756, 6.609, 23.11], [6.505, 5.462, 23.534], [0.086, 0.894, 16.134], [7.544, 8.794, 15.697], [8.554, 0.858, 18.66], [-0.493, 0.211, 23.535], [1.258, 1.36, 23.108], [8.801, 6.448, 17.575], [1.301, 6.191, 18.082], [1.082, 7.766, 19.378], [6.505, 4.024, 22.01], [6.706, 0.031, 16.287], [-0.492, 4.024, 22.009], [6.612, 9.146, 19.942], [3.222, 1.827, 16.122], [-0.484, 3.526, 19.811], [8.366, 7.573, 19.355], [1.259, 5.138, 21.718], [-0.465, 4.921, 18.187], [3.002, 7.902, 23.48], [8.256, 2.613, 21.526], [2.95, 5.038, 17.616], [5.26, 0.847, 13.993], [6.578, 7.098, 15.646], [8.174, 8.956, 17.749], [9.968, 4.599, 15.66], [2.428, 5.159, 15.767], [1.562, 3.032, 15.313], [8.31, 3.852, 17.888], [5.349, 2.264, 15.725], [6.629, 5.454, 17.312], [0.758, 2.57, 11.597], [7.784, 1.695, 14.243], [2.866, -0.096, 17.514], [9.723, 0.309, 14.162], [5.905, 5.794, 13.774], [4.624, 3.86, 14.239], [7.501, 9.669, 13.822], [6.996, 4.133, 15.442], [0.477, 6.927, 15.8]]}, "notes_on_the_results": {"known_limit": "Where our DFT code holds a lanthanide's 4f shell in the core, it uses pslibrary's PAW files with an added f projector. That projector was set by agreement with VASP, so a repeat in VASP isn't wholly independent. "}, "run_times": ["melt and quench of 2 cells with the learned potential PET-MAD, 64 runs (162 atoms): 2,085 to 5,682 s each on 4 vCPUs (AMD EPYC, Intel Xeon).", "r²SCAN relaxation in our DFT code, 128 runs (162 atoms): 158 to 825 s each on 16 vCPUs (AMD EPYC, Intel Xeon).", "HSE06 single point in our DFT code, 4 runs (162 atoms): 717 to 1,024 s each on 16 vCPUs (Intel Xeon)."]}